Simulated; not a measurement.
{"formula": "SnO2", "space_group": "P4_2/mnm", "property": "point defect", "of": {"defect": "Yb on Sn's site"}, "method": {"name": "r²SCAN supercell at one k-point, searched from several starting structures in PBEsol, corrected for its size, and set against HSE06's band edges", "program": "VASP 6.6.1, with our DFT code for the band edges and the permittivity, and pydefect 0.10.1 for the correction", "known_error": "Levels of a 4f shell weren't checked against measurement, but in r²SCAN Eu's lay 1.1 and 2.9 eV nearer the valence band, in two crystals, than an empirical model of spectra puts them; formation energies were 0.5 eV off for Schottky and Frenkel pairs, nearly all in halides, and a like calculation of neutral oxygen vacancies was 0.8 eV off."}, "notes": ["Charges from +2 to −2 were calculated, in a supercell of 72 atoms whose images lie 9.5 Å apart. There, at one mean-value k-point, away from Γ, VASP relaxed 20 defect structures with PBEsol, and then, with r²SCAN, the best at each charge that the defect held. A relaxation stops, often at its first step in the second functional, once it is predicted to gain under 4 meV more in the first or 8 meV in the second, and that gain is counted. One that runs out of steps may have up to 50 meV left. The size correction (after Kumagai and Oba) uses a static permittivity of 9.6 to 11.9 by axis.", "Each charge's spin was chosen in PBEsol, at a k-point that splits degenerate levels, so a higher one may be the true one. Only the nearest neighbours are listed, so longer bonds may be left out.", "The remaining notes are on the crystal's structure and ground state.", "The gap of an oxide of Zn, Cd, In or tetravalent Sn in r²SCAN is often half the real one."], "caution": "Some of these results are doubtful; see the notes after them.", "structure": {"cell": {"a": 4.76, "c": 3.201}, "sites": [["Sn", "2a", 0, 0, 0], ["O", "4f", 0.3059, 0.3059, 0]], "relaxed_in": "r²SCAN", "starting_structure": "a measured one from the Crystallography Open Database"}, "values": {"stable_charges": null, "transition_levels": null, "formation_energy_with_fermi_level_at_valence_band_top_eV": null, "formation_energy_with_fermi_level_in_mid_gap_eV": null}, "ground_state": {"method": "r²SCAN", "program": "our DFT code", "energy_above_hull_meV_per_atom": 0, "magnetic_order": "none"}, "notes_on_the_results": {"notes": ["The band edges are HSE06's, by our DFT code, 2.8 eV apart. Aligned by the mean electrostatic potential, HSE06's valence-band top lies 0.90 eV below r²SCAN's, and its conduction-band bottom 0.15 eV above r²SCAN's, whose gap is 1.80 eV with the supercell's settings. These values leave out spin–orbit coupling, which hardly changes the ground state's gap. Unless it is said below, a deep level stays put while those edges move, so its depth changes by that edge's shift.", "The defect's levels aren't settled, since at a charge of 0 and −2 a run didn't finish or didn't settle.", "The study goes on without counting those runs of the defect, so none of the numbers below is settled. That leaves no calculated state at a charge of −2, though one there may be stable. It may lie far lower, so any formation energy below may be far too high, and any charge beyond those that were calculated is a guess. As the Fermi level rises through the gap, the defect's charge goes from 0 to −1. (0/−1) lies 1.20 eV above the valence-band top and 1.64 eV below the conduction-band bottom.", "At a charge of −1, with one unpaired electron and 96% of the atoms' spin on one Yb, it has 6 O at 2.15 to 2.19 Å, where Sn had 6 O at 2.06 Å. At a charge of 0, with two unpaired electrons and 57% of the atoms' spin on one Yb, it has 6 O at 2.13 to 2.16 Å, where Sn had 6 O at 2.06 Å.", "Formation energy, not settled: 2.00 eV with the Fermi level in mid-gap (2.21 eV at the valence-band top and 0.58 eV at the conduction-band bottom), under the conditions of growth that favour the defect most, with chemical potentials, counted from the elements at 0 K, of −7.24 eV for Yb and −3.41 eV for Sn, in equilibrium with O₂ gas at 1000 K and 1 bar and solid Yb₂Sn₂O₇ from the Materials Project.", "At a charge of 0 the defect can capture an electron from the conduction-band bottom, which frees 1.64 eV. Its luminescence isn't settled, since its levels aren't, so these numbers are only for information. The atoms then move, by 0.6 amu^½ Å in mass-weighted distance, and give 0.45 eV to phonons, so the emission peaks at 1.19 eV. Of that relaxation, 0.31 eV is the correction for the cell's size, mostly for the ions' polarisation beyond it. The motion and its forces are only those within the cell. By the forces that set off that motion, the phonons' mean energy is 88 meV, and so the Huang–Rhys factor is 5.1. That makes the band 0.47 eV wide at half its height in the cold, and 0.48 eV at 300 K. The two states' parabolas cross 0.79 eV up, which is the classical barrier to capture without light. Any error in HSE06's gap passes into these energies.", "At a charge of +2 and 0 at least one starting structure didn't settle, or rearranged the whole cell, and is left out. Where Yb has a partly filled d or f shell, its levels are less sure, since r²SCAN misplaces such a shell. Spin–orbit coupling is left out, though it is strong in the f shell of Yb."]}, "run_times": {"this_property": ["Our DFT code, r²SCAN single point (6 atoms, 175 k-points): 2 s on 4 vCPUs (AMD EPYC).", "Our DFT code, HSE06 single point (6 atoms, 175 k-points): 9 s on 16 vCPUs (AMD EPYC).", "Our DFT code, r²SCAN single point with band energies (6 atoms, 250 k-points, bands at 4 k-points): 5 s on 4 vCPUs (AMD EPYC).", "Our DFT code, r²SCAN DFPT Γ-point phonons, permittivity and Born charges with their ground state (6 atoms, 192 k-points, further k-points of its own for the field's response): 4 s on one H100 GPU.", "pydefect, finite-size charge corrections, 17 runs: 2 to 3 s each on 4 vCPUs, summing to 40 s.", "Its runs, timed or not, include those on the perfect crystal, and any on an element, but not those behind its hull of competing phases."]}}